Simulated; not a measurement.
{"formula": "Ti5TaIr2", "space_group": "P-4m2", "property": "orbital make-up of the electronic states", "method": {"name": "r²SCAN, with Löwdin's projections of the states", "program": "our DFT code", "known_error": "In our tests on 61 crystals, our DFT code and VASP agreed within 0.05 eV on a centre and 1 point on a share nine times in ten, but another choice of orbitals often changes a share by 10 to 60% of itself, and typically moves a centre by 0.1 eV, or by 0.3 for an early metal's d and 0.7 for a metal's p."}, "notes": ["Our DFT code projects the states on free atoms' orbitals, made orthogonal by Löwdin's method, and our own script averages over energy, so counts and shares are approximate.", "A shell's centre is the mean energy of the middle 80% of its filled states, over all its element's atoms, and its marks are the means around their 10% and 90% points. Its count includes its share of the bonds, so a formally empty shell has one too.", "Energies are from the Fermi level, and states are counted down to −12 eV, or −17 for Ti 3d and Ta 5d. A shell may have gaps between its marks, so its centre is a mean and needn't be a level. Weight in a distant band can pull a mark far out, and the centre too.", "Densities of states are of both spins, and are converged to about 5%, except beside narrow peaks and in dips. Those at the Fermi level are averaged over about 0.1 eV, so beside a steep edge they take in its tail.", "The rest of the states lies in shells that aren't named, such as most elements' outer s, or in no orbital, as between the atoms. Most metals' empty p shells aren't projected on, so their neighbours' counts and shares take in part of that weight.", "These states are calculated without spin–orbit coupling, which would split Ir 5d and Ta 5d."], "caution": "The crystal's structure or ground state is in some doubt; see the notes after the results.", "structure": {"cell": {"a": 5.029, "c": 5.01}, "sites": [["Ti", "1a", 0, 0, 0], ["Ti", "4k", 0.2496, 0.5, 0.2467], ["Ta", "1d", 0, 0, 0.5], ["Ir", "2g", 0, 0.5, 0.746]], "relaxed_in": "r²SCAN", "starting_structure": "a calculated one from the Open Quantum Materials Database"}, "values": {"filled_shells": {"Ti 3d": {"electrons_per_atom": 2.9, "centre_eV": -1.47, "lower_mark_eV": -3.9, "upper_mark_eV": -0.3}, "Ta 5d": {"electrons_per_atom": 4.1, "centre_eV": -2.05, "lower_mark_eV": -4.3, "upper_mark_eV": -0.4}, "Ir 5d": {"electrons_per_atom": 7.9, "centre_eV": -3.21, "lower_mark_eV": -4.1, "upper_mark_eV": -1.7}}, "states_at_the_fermi_level_per_eV_per_atom": 0.86, "mean_states_per_eV_per_atom_in_ranges_from_the_fermi_level": {"−1.5 to 0 eV": 1.23, "−0.3 to 0 eV": 1.12, "0 to 0.3 eV": 0.73, "0 to 1.5 eV": 0.85}, "shares_at_the_fermi_level_percent": {"Ti 3d": 66, "Ta 5d": 11, "Ir 5d": 9, "the rest": 15}, "states_at_the_fermi_level_per_eV_per_atom_of_its_element": {"Ti 3d": 0.91, "Ta 5d": 0.73, "Ir 5d": 0.31}}, "ground_state": {"method": "r²SCAN", "program": "our DFT code", "energy_above_hull_meV_per_atom": 0, "magnetic_order": "antiferromagnetic", "kind_of_order_is_decided_in_this_method": false}, "notes_on_the_results": {"notes": ["Within 1.5 eV of the Fermi level the density of states, per eV and atom and averaged over about 0.1 eV, is highest (1.89) at −0.85 eV. It stays above half of that from −1.13 to −0.03 eV. Within 1.5 eV of the Fermi level it is lowest (0.33) at the lower end of that range.", "The remaining notes are on the crystal's structure and ground state.", "The magnetic order is undecided, since the lowest states are too close to rank with confidence. DFT often gives a metal weak moments that the real one lacks, so this one's may not be real."]}, "run_times": {"this_property": ["Our DFT code, r²SCAN single point with density of states (16 atoms, 196 k-points, 1,183-point k-mesh for the density of states, spin-polarised): 2.6 min on 16 vCPUs (AMD EPYC)."]}}